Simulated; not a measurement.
{"formula": "Mg2ZrRh4Ge", "space_group": "P4/mmm", "property": "band gap", "method": {"name": "HSE06, without phonons or spin–orbit coupling", "program": "dft", "known_error": "In our tests HSE06 closed several narrow gaps, of up to 0.3 eV, and an optical one of 0.75 eV. A zero can also be false where the real crystal has a lower symmetry."}, "values": {"band_gap_eV": 0.0}, "structure": {"cell": {"a": 4.329, "c": 6.39}, "sites": [["Mg", "1a", 0, 0, 0], ["Mg", "1d", 0.5, 0.5, 0.5], ["Zr", "1b", 0, 0, 0.5], ["Rh", "4i", 0, 0.5, 0.2357], ["Ge", "1c", 0.5, 0.5, 0]], "relaxed_in": "r²SCAN", "starting_structure": "a calculated one from the Open Quantum Materials Database"}, "ground_state": {"method": "r²SCAN", "program": "dft", "energy_above_hull_meV_per_atom": 12, "band_gap_eV": 0.0, "magnetic_order": "none"}, "run_times": {"this_property": ["HSE06 single point with band energies (8 atoms, 245 k-points, bands at 7 k-points): 27 s on 16 vCPUs (AMD EPYC)."]}}